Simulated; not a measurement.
{"formula": "TaNbInC", "space_group": "P-3m1", "property": "orbital make-up of the electronic states", "method": {"name": "r²SCAN, with Löwdin's projections of the states", "program": "our DFT code", "known_error": "In our tests on 61 crystals, our DFT code and VASP agreed within 0.05 eV on a centre and 1 point on a share nine times in ten, but another choice of orbitals often changes a share by 10 to 60% of itself, and typically moves a centre by 0.1 eV, or by 0.3 for an early metal's d and 0.7 for a metal's p."}, "notes": ["Our DFT code projects the states on free atoms' orbitals, made orthogonal by Löwdin's method, and our own script averages over energy, so counts and shares are approximate.", "A shell's centre is the mean energy of the middle 80% of its filled states, over all its element's atoms, and its marks are the means around their 10% and 90% points. Its count includes its share of the bonds, so a formally empty shell has one too.", "Energies are from the Fermi level, and states are counted down to −17 eV. A shell may have gaps between its marks, so its centre is a mean and needn't be a level. Weight in a distant band can pull a mark far out, and the centre too.", "Densities of states are of both spins, and are converged to about 5%, except beside narrow peaks and in dips. Those at the Fermi level are averaged over about 0.1 eV, so beside a steep edge they take in its tail.", "The rest of the states lies in shells that aren't named, such as most elements' outer s, or in no orbital, as between the atoms. Most metals' empty p shells aren't projected on, so their neighbours' counts and shares take in part of that weight.", "These states are calculated without spin–orbit coupling, which would split In 5p and Ta 5d."], "values": {"filled_shells": {"Ta 5d": {"electrons_per_atom": 3.9, "centre_eV": -3.5, "lower_mark_eV": null, "upper_mark_eV": -0.7}, "Nb 4d": {"electrons_per_atom": 4.1, "centre_eV": -3.18, "lower_mark_eV": -7.7, "upper_mark_eV": -0.6}, "In 5s": {"electrons_per_atom": 1.1, "centre_eV": -6.24, "lower_mark_eV": -9.1, "upper_mark_eV": -3.0}, "In 5p": {"electrons_per_atom": 2.2, "centre_eV": -3.58, "lower_mark_eV": -7.8, "upper_mark_eV": -1.5}, "C 2p": {"electrons_per_atom": 3.2, "centre_eV": -5.06, "lower_mark_eV": -6.7, "upper_mark_eV": -3.5}}, "states_at_the_fermi_level_per_eV_per_atom": 0.41, "mean_states_per_eV_per_atom_in_ranges_from_the_fermi_level": {"−1.5 to 0 eV": 0.35, "−0.3 to 0 eV": 0.46, "0 to 0.3 eV": 0.37, "0 to 1.5 eV": 0.55}, "shares_at_the_fermi_level_percent": {"Ta 5d": 43, "Nb 4d": 42, "In 5p": 8, "C 2p": 4, "the rest": 3}, "states_at_the_fermi_level_per_eV_per_atom_of_its_element": {"Ta 5d": 0.72, "Nb 4d": 0.69, "In 5s": 0.004, "In 5p": 0.13, "C 2p": 0.064}}, "structure": {"cell": {"a": 3.164, "c": 14.45}, "sites": [["Ta", "2d", "1/3", "2/3", 0.0828], ["Nb", "2d", "1/3", "2/3", 0.4168], ["In", "2d", "1/3", "2/3", 0.7501], ["C", "1a", 0, 0, 0], ["C", "1b", 0, 0, 0.5]], "relaxed_in": "r²SCAN", "starting_structure": "a calculated one from the Open Quantum Materials Database"}, "ground_state": {"method": "r²SCAN", "program": "our DFT code", "energy_above_hull_meV_per_atom": 30, "magnetic_order": "none"}, "notes_on_the_results": {"notes": ["Part of Ta 5d lies far down, among the s bands, which pull its lower mark down to −8.5 eV, so that isn't given as a value.", "Within 1.5 eV of the Fermi level the density of states, per eV and atom and averaged over about 0.1 eV, is highest (0.75) at +1.20 eV. Within 1.5 eV of the Fermi level it is lowest (0.23) at −0.55 eV."]}, "run_times": {"this_property": ["Our DFT code, r²SCAN single point with density of states (8 atoms, 507 k-points, 2,880-point k-mesh for the density of states): 22 s on 16 vCPUs (Intel Xeon)."]}}